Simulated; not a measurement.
{"formula": "AgMnO4", "space_group": "P2_1/c", "property": "relaxed structure and formation energy", "method": {"name": "r²SCAN", "program": "dft", "known_error": "On oxides and halides in our tests, it missed measured formation enthalpies by 0.07 eV per atom and volumes by 1% on average. Its competing phases and elements may have used any of our builds. Put on one zero, their energies agreed within 0.13 meV per atom in nine of ten, but about one magnetic run in fifty ended in another state."}, "notes": ["The hull is built from a list of measured and predicted phases of these elements, in the same method. Most of those were relaxed by a learned potential and then loosely by DFT, which in a few left the potential's cell as it was.", "In our tests the cohesive energies of 22 transition metals missed by 0.4 eV per atom on average, and a compound carries its elements' errors in proportion.", "A label such as O1 counts that element's sites, in the structure's order.", "The formation energy is relative to fcc Ag, antiferromagnetic δ-Mn (lower in r²SCAN than its usual form) and O₂ molecules.", "r²SCAN puts Cu's and Ag's filled d levels too high, so such a compound's gap is typically 0.8 to 1.5 eV too narrow, and can close."], "structure": {"cell": {"a": 5.568, "b": 8.269, "c": 8.687, "beta": 126.11}, "sites": [["Ag", "4e", 0.0986, 0.0395, 0.343], ["Mn", "4e", 0.3915, 0.6884, 0.6532], ["O", "4e", 0.1973, 0.646, 0.0892], ["O", "4e", 0.23, 0.5612, 0.4826], ["O", "4e", 0.2818, 0.2264, 0.788], ["O", "4e", 0.4212, 0.6152, 0.8369]], "relaxed_in": "r²SCAN", "before_relaxation": {"source": "a measured one from the Crystallography Open Database", "space_group": "P2_1/c", "cell": {"a": 5.623, "b": 8.349, "c": 8.898, "beta": 126.71}, "sites": [["Ag", "4e", 0.0847, 0.0327, 0.3352], ["Mn", "4e", 0.4041, 0.6869, 0.6613], ["O", "4e", 0.2054, 0.6496, 0.0918], ["O", "4e", 0.2437, 0.5564, 0.4963], ["O", "4e", 0.2694, 0.2239, 0.7832], ["O", "4e", 0.4398, 0.6185, 0.8456]]}}, "values": {"formation_energy_eV_per_atom": -0.991, "energy_above_hull_meV_per_atom": 75, "cohesive_energy_eV_per_atom": 3.9, "band_gap_eV": 0.73, "gap_is_direct": false, "least_direct_gap_eV": 0.75, "density_g_per_cm3": 4.66, "volume_Å3_per_atom": 13.46, "magnetic_order": "none", "dimensions_of_bonding": 3, "is_polar": false, "nearest_neighbours_Å": {"Mn–O": 1.59, "Ag–O": 2.23}, "neighbours": {"Ag": "7 O at 2.23 to 2.79 Å [AgO₇ pentagonal bipyramid]", "Mn": "4 O at 1.59 to 1.63 Å [MnO₄ tetrahedron]", "O1": "1 Mn at 1.63 Å and 2 Ag at 2.23 and 2.42 Å", "O2": "1 Mn at 1.59 Å and 1 Ag at 2.30 Å (Mn–O–Ag 143°)", "O3": "1 Mn at 1.60 Å and 2 Ag at 2.36 and 2.79 Å", "O4": "1 Mn at 1.62 Å and 2 Ag at 2.23 and 2.55 Å"}, "shortest_distances_of_other_pairs_Å": {"Ag–Mn": 3.48, "Ag–Ag": 3.55}, "lowest_mixture_of_other_formulas": [{"formula": "Ag4Mn3O8", "space_group": "R32", "share_of_atoms": 0.625, "formation_energy_eV_per_atom": -1.293, "structure_is_from": "the Materials Project"}, {"formula": "O2", "space_group": "C2/m", "share_of_atoms": 0.25, "formation_energy_eV_per_atom": -0.028, "structure_is_from": "the Materials Project"}, {"formula": "MnO2", "space_group": "P4_2/mnm", "share_of_atoms": 0.125, "formation_energy_eV_per_atom": -2.008, "structure_is_from": "the Materials Project"}], "energy_above_that_mixture_meV_per_atom": 75}, "measured": ["Measured at an unlisted temperature: a = 5.623 Å, b = 8.349 Å, c = 8.898 Å and β = 126.71° (Chang and Jansen, Zeitschrift für Kristallographie 169, 295, 1984; COD 8103397). The relaxed volume is 3.5% smaller. In the measured cell, the relaxed fractional coordinates put every atom within 0.11 Å of its measured place.", "Measured: density 4.49 g/cm³ (monoclinic).", "Measured: density 4.507 g/cm³ (monoclinic (H0_9)).", "Measured: density 4.4 g/cm³.", "Measured: volume 13.93 Å³/atom (diffraction).", "Measured: volume 13.95 Å³/atom (diffraction)."], "notes_on_the_results": {"notes": ["DFT reaches this structure both by itself and after a learned potential has taken the relaxation's first steps. No distortion of lower symmetry was looked for, except any that an order of spins or orbitals brings, so the crystal may be unstable against one.", "Through its 7 O, Ag shares edges with 2 Ag, and corners with 2 Ag and 7 Mn. Through its 4 O, Mn shares corners with 7 Ag.", "Another structure of this formula, one built by analogy with a form of AgCrO₄, in space group Cmcm, lies 5 meV per atom below the crystal, which counts as a tie, and its volume is about 6% larger.", "No lower state came from starting with parallel or opposed spins.", "The band gap is indirect, from a point near k = (0.48, 0, −0.38) to the zone-boundary point k = (0.5, 0, 0). The least direct gap lies at the zone-boundary point k = (0.5, 0, 0). Here k is in the reciprocal axes of the conventional cell."]}, "run_times": {"relaxation_and_ground_state": ["The learned potential PET-OMat, first guess at the structure, which DFT may not use (24 atoms): 9 s on 4 vCPUs (Intel Xeon).", "r²SCAN single point, 8 runs (24 atoms): from 9 s (45 k-points, light settings) to 52 s (160 k-points) on 4 vCPUs, summing to 4.3 min.", "r²SCAN relaxation, 2 runs (24 atoms): 23 s (36 k-points, 5 steps) and 46 s (60 k-points, 7 steps) on 4 vCPUs (Intel Xeon 6975P-C).", "r²SCAN single point with band energies (24 atoms, 72 k-points, bands at 140 k-points): 17 s on 16 vCPUs (AMD EPYC).", "r²SCAN single point with band energies, 2 runs (24 atoms, 72 k-points): 18 s (bands at 15 k-points) and 32 s (bands at 10 k-points) on 4 vCPUs.", "Together these used 30 vCPU-minutes."]}}